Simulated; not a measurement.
{"material": "amorphous SiO₂/largely crystalline HfO₂ with an oxide layer of 50% Mo and 50% Tm", "family": "dipole layers between amorphous silica and largely crystalline hafnia", "design": {"dopant": "Mo", "codopant": "Tm", "share": 50}, "added_cations_1e14_per_cm2": {"Mo": 3.63, "Tm": 3.63}, "method": "Learned potentials made this structure. NEP89 quenched the two films, and PET-MAD relaxed them, and then, with every mass set to 25 u, melted the middle of the stack at 5000 K, held it at 3200 K for 4.5 ps, cooled it to 1400 K in 9 ps and then to 100 K, and relaxed it. r²SCAN in our DFT code at 500 eV (PAW, Γ point, dipole correction) then relaxed it for up to 12 steps, towards 0.12 eV/Å. Atoms tagged 0 stayed where the potentials put them, and those tagged 2 moved as one body. The undoped stacks' and crystalline oxides' values were calculated beforehand in our DFT code, with the same PAW files. A threshold shift is the vacuum step of a blank, which is the same stack with a layer of HfO₂, less this stack's. The learned potential is poor for open 4f shells, so it melted Lu in place of Tm, and only the DFT relaxation tells the two apart. There Tm is trivalent, with its 4f electrons held in the core, so their levels are left out of the gap.", "check_against_measurements": "This method missed its check: for six elements, differences between mean shifts were 0.32 V off, where 0.25 was allowed and predicting no change gives 0.44. That supports a large change's direction, and not its size. The other quantities are unchecked. No measured shift was compared for Mo. No measured shift was compared for Tm.", "limits": "There is no silicon channel, gate metal or fixed charge, and the layer was put at the interface by hand. The potentials have no explicit long-range electrostatics. PET-MAD's energies favour large dipoles more than r²SCAN's do, so it probably exaggerates differences between layers. The slab's free faces can set its gap. The melt's height is fixed by an assumed volume for each oxide, which the added thickness mostly repeats.", "note": "This is one small glass. Its step scatters from glass to glass by 0.6 to 1.2 V, depending on the layer, so only the mean of many is a prediction. A state's shares are as our DFT code divides it among the atoms, and another division would give other shares.", "caution": "Some of these results are doubtful; see the notes after them.", "zero_of_the_shifts": "The blank only adds HfO₂ to HfO₂, which should shift nothing, yet its vacuum step lies 0.26 ± 0.05 V from that of the stack with no layer, for an unknown cause. So the zero of these shifts is unsure by about that much, and those from the blank were mostly more negative than the measured ones. This layer's mean shift is negative from the blank and positive from the stack with no layer, so the calculation doesn't show which way it moves a threshold.", "threshold_shift_of_all_cells_V": {"mean": -0.023, "standard_error": 0.073, "cells": 126, "mean_from_the_stack_with_no_layer": 0.239}, "r2SCAN": {"vacuum_step_hafnia_less_silica_eV": -2.037, "slab_gap_eV": 2.363, "highest_filled_state_shares": {"O": 0.95, "Si": 0.03, "Hf": 0.0, "Tm": 0.02, "Mo": 0.0}, "lowest_empty_state_shares": {"O": 0.39, "Si": 0.02, "Hf": 0.02, "Tm": 0.0, "Mo": 0.57}, "threshold_shift_V": 0.672, "largest_force_left_eV_per_angstrom": 0.104, "dopants": {"Mo": {"effective_coordination_number": 4.26, "oxygen_bond_angstrom": 1.814, "share_of_its_oxygens_on_Si": 0.21, "share_of_its_oxygens_on_Hf": 0.47}, "Tm": {"effective_coordination_number": 4.92, "oxygen_bond_angstrom": 2.184, "share_of_its_oxygens_on_Si": 0.55, "share_of_its_oxygens_on_Hf": 0.4}}, "Si_O_Si_bridges": 40, "oxygens_on_one_Si": 16, "O_O_bonds": 0}, "structure_from_the_learned_potentials": {"cell_angstrom": [10.5, 10.5, 30.0], "elements": "O O O O O Si Si O Si Si Si Si O O O O O O Si O O O Si O Si Si O Si Si O O O O O O Si O O O O Si O O O O Si Si Si O O O Si Si Si O O O O O O O Si O O O Si O O Si Si O O Hf O O O Hf Hf O O O O Hf O O Hf O O Hf O Hf O O O Hf O O O O O Hf Hf O O O O O O O Hf O O O O O O O Hf Hf Hf Hf O O O O O Hf O O Hf Hf O O Hf Hf O O Hf Hf O Hf Hf O O O Tm O O O Mo O O O Mo O O O O Mo Tm O O Tm O Tm Mo O O O O", "tags": "00011101110100101100001110110011101000110001010010101100001001111000111112211211212111211122221112222112222221121112112221112222221211211211122111111111111111111111111111", "positions_angstrom": [[0.65, 7.372, 8.611], [7.923, 1.244, 8.84], [8.606, 9.774, 5.827], [3.204, 2.907, 12.896], [3.314, 9.54, 10.077], [8.305, 6.562, 9.794], [7.054, 9.508, 6.269], [7.437, 6.354, 11.153], [7.976, 2.828, 9.167], [5.838, 6.657, 11.341], [3.577, 5.791, 7.202], [3.992, 4.245, 16.601], [9.646, 9.429, 8.134], [1.666, 3.479, 5.275], [9.03, 7.965, 10.107], [0.365, 2.667, 7.373], [10.22, 4.55, 12.065], [6.321, 4.282, 14.17], [6.63, 6.561, 7.005], [2.725, 1.775, 6.896], [2.504, 6.864, 6.602], [7.392, 6.573, 8.449], [3.877, 9.731, 13.771], [2.098, 0.917, 11.385], [5.212, 3.845, 10.44], [6.426, 0.661, 8.577], [5.641, 0.24, 9.962], [10.14, 4.234, 10.505], [10.016, 9.482, 6.566], [9.395, 3.806, 5.502], [9.134, 2.973, 10.26], [1.086, 3.89, 9.826], [5.446, 8.088, 10.672], [0.58, 0.2, 6.383], [5.172, 5.461, 10.484], [1.262, 1.297, 7.386], [8.175, 3.65, 7.815], [7.003, 2.709, 5.576], [5.512, 3.233, 11.929], [2.563, 5.294, 11.4], [0.353, 3.848, 6.226], [1.536, 0.612, 8.815], [5.041, 6.431, 7.293], [4.68, 9.919, 12.338], [3.737, 4.37, 6.456], [9.812, 4.072, 15.856], [5.783, 1.675, 5.885], [3.136, 2.977, 5.891], [9.417, 5.424, 9.664], [4.432, 2.27, 5.158], [3.954, 3.519, 15.154], [7.929, 3.869, 6.228], [2.568, 4.585, 9.971], [1.928, 10.375, 10.177], [6.676, 9.743, 7.842], [6.801, 7.912, 6.1], [5.627, 1.62, 7.519], [6.175, 0.134, 5.443], [0.683, 4.749, 15.207], [0.434, 5.36, 6.843], [0.163, 8.031, 6.15], [10.297, 8.553, 9.326], [0.698, 9.342, 10.415], [5.676, 6.535, 12.934], [6.263, 6.552, 15.795], [0.928, 6.899, 7.056], [2.892, 5.455, 8.633], [7.207, 5.324, 6.118], [4.794, 9.573, 10.734], [2.25, 1.583, 12.845], [3.759, 3.404, 9.913], [8.47, 4.968, 15.573], [1.301, 0.304, 20.689], [1.483, 0.27, 22.829], [10.227, 8.376, 24.839], [3.421, 4.273, 20.509], [1.49, 5.546, 17.092], [3.23, 1.687, 23.313], [9.197, 7.122, 14.329], [10.181, 1.523, 21.225], [6.732, 0.317, 24.784], [6.309, 4.096, 20.124], [10.228, 6.936, 23.316], [5.341, 4.002, 17.387], [3.498, 8.532, 17.501], [6.721, 2.367, 19.298], [4.979, 8.05, 23.026], [3.213, 6.744, 21.168], [1.59, 5.512, 20.721], [3.212, 8.362, 14.23], [4.98, 9.523, 24.414], [8.49, 5.522, 22.83], [3.229, 0.318, 24.786], [8.476, 8.048, 23.028], [3.365, 7.941, 19.296], [3.183, 1.547, 21.156], [6.517, 8.535, 17.653], [6.726, 8.376, 24.842], [4.979, 2.802, 23.022], [6.731, 5.566, 24.785], [4.98, 4.273, 24.413], [9.88, 2.912, 19.085], [7.953, 0.534, 13.069], [10.232, 5.567, 24.789], [3.23, 5.568, 24.787], [3.23, 8.378, 24.84], [8.491, 0.27, 22.83], [1.482, 5.52, 22.83], [10.232, 0.316, 24.787], [8.639, 10.43, 20.685], [5.07, 8.668, 20.3], [8.48, 2.799, 23.027], [0.194, 9.515, 14.319], [10.392, 9.55, 20.371], [8.59, 1.322, 19.255], [1.479, 8.049, 23.029], [1.298, 1.495, 19.033], [2.9, 2.69, 19.378], [3.228, 6.938, 23.315], [6.727, 6.937, 23.316], [1.48, 9.523, 24.415], [9.611, 2.525, 15.579], [1.135, 3.86, 19.752], [6.727, 10.138, 19.712], [4.984, 0.274, 22.829], [10.232, 3.126, 24.837], [8.48, 9.522, 24.415], [6.728, 3.127, 24.839], [1.482, 2.799, 23.026], [1.482, 4.272, 24.414], [8.533, 5.984, 20.655], [3.232, 3.126, 24.839], [6.672, 6.655, 21.25], [4.89, 0.204, 20.655], [6.729, 1.689, 23.314], [10.378, 6.588, 21.154], [6.615, 1.508, 21.198], [8.483, 4.272, 24.414], [5.044, 5.447, 20.708], [2.947, 9.705, 20.179], [7.257, 6.277, 14.199], [10.231, 1.686, 23.313], [4.981, 5.523, 22.828], [2.72, 3.745, 17.519], [1.845, 6.466, 18.883], [1.494, 4.598, 13.06], [5.122, 9.81, 14.885], [4.778, 1.636, 19.107], [7.755, 6.43, 18.826], [0.332, 7.745, 14.539], [6.49, 3.29, 9.652], [1.202, 6.861, 13.346], [8.238, 8.362, 20.224], [6.636, 8.132, 19.306], [7.188, 8.47, 13.868], [7.998, 3.325, 18.045], [5.796, 1.596, 14.149], [0.815, 2.126, 13.312], [6.966, 10.163, 14.264], [9.78, 1.011, 14.221], [2.865, 0.487, 13.875], [7.989, 10.463, 15.604], [7.124, 5.118, 17.317], [5.074, 6.635, 19.038], [4.437, 7.776, 15.882], [5.102, 3.102, 13.707], [0.876, 7.291, 16.222], [3.414, 5.775, 16.301], [10.322, 4.331, 17.457], [9.105, 4.162, 20.334]]}, "structure_after_r2SCAN": {"cell_angstrom": [10.5, 10.5, 30.0], "elements": "O O O O O Si Si O Si Si Si Si O O O O O O Si O O O Si O Si Si O Si Si O O O O O O Si O O O O Si O O O O Si Si Si O O O Si Si Si O O O O O O O Si O O O Si O O Si Si O O Hf O O O Hf Hf O O O O Hf O O Hf O O Hf O Hf O O O Hf O O O O O Hf Hf O O O O O O O Hf O O O O O O O Hf Hf Hf Hf O O O O O Hf O O Hf Hf O O Hf Hf O O Hf Hf O Hf Hf O O O Tm O O O Mo O O O Mo O O O O Mo Tm O O Tm O Tm Mo O O O O", "tags": "00011101110100101100001110110011101000110001010010101100001001111000111112211211212111211122221112222112222221121112112221112222221211211211122111111111111111111111111111", "positions_angstrom": [[0.65, 7.372, 8.611], [7.923, 1.244, 8.84], [8.606, 9.774, 5.827], [3.177, 3.019, 12.862], [3.277, 9.622, 10.135], [8.299, 6.577, 9.795], [7.054, 9.508, 6.269], [7.39, 6.416, 11.137], [7.986, 2.828, 9.171], [5.78, 6.731, 11.202], [3.577, 5.791, 7.202], [3.659, 4.631, 16.572], [9.646, 9.429, 8.134], [1.666, 3.479, 5.275], [9.039, 7.968, 10.114], [0.365, 2.667, 7.373], [10.25, 4.582, 12.045], [6.125, 4.581, 14.291], [6.63, 6.561, 7.005], [2.725, 1.775, 6.896], [2.504, 6.864, 6.602], [7.392, 6.573, 8.449], [3.838, 9.866, 13.735], [1.982, 1.022, 11.387], [5.234, 3.911, 10.437], [6.426, 0.661, 8.577], [5.627, 0.303, 9.958], [10.154, 4.248, 10.491], [10.016, 9.482, 6.566], [9.395, 3.806, 5.502], [9.162, 2.975, 10.25], [1.103, 3.914, 9.823], [5.425, 8.175, 10.56], [0.58, 0.2, 6.383], [5.179, 5.526, 10.316], [1.262, 1.297, 7.386], [8.175, 3.65, 7.815], [7.003, 2.709, 5.576], [5.52, 3.497, 12.004], [2.572, 5.346, 11.388], [0.353, 3.848, 6.226], [1.536, 0.612, 8.815], [5.041, 6.431, 7.293], [4.698, 10.005, 12.331], [3.737, 4.37, 6.456], [9.532, 4.41, 15.744], [5.783, 1.675, 5.885], [3.136, 2.977, 5.891], [9.4, 5.43, 9.671], [4.432, 2.27, 5.158], [3.695, 3.923, 15.111], [7.929, 3.869, 6.228], [2.584, 4.601, 9.979], [1.88, 10.428, 10.21], [6.676, 9.743, 7.842], [6.801, 7.912, 6.1], [5.627, 1.62, 7.519], [6.175, 0.134, 5.443], [0.447, 5.035, 15.144], [0.434, 5.36, 6.843], [0.163, 8.031, 6.15], [10.301, 8.558, 9.328], [0.677, 9.364, 10.427], [5.499, 6.647, 12.775], [6.034, 7.004, 15.638], [0.928, 6.899, 7.056], [2.892, 5.455, 8.633], [7.207, 5.324, 6.118], [4.776, 9.646, 10.722], [2.196, 1.71, 12.833], [3.777, 3.42, 9.958], [8.255, 5.406, 15.491], [0.593, 0.87, 20.614], [0.762, 0.902, 22.739], [9.506, 9.007, 24.749], [2.776, 4.86, 20.43], [1.117, 5.95, 16.989], [2.509, 2.318, 23.223], [9.036, 7.317, 13.934], [9.495, 2.167, 21.118], [6.01, 0.949, 24.694], [5.741, 4.733, 20.154], [9.507, 7.567, 23.226], [5.01, 4.434, 17.406], [2.862, 9.06, 17.402], [6.056, 3.051, 19.18], [4.257, 8.682, 22.936], [2.491, 7.344, 21.085], [0.878, 6.109, 20.626], [3.172, 8.521, 14.23], [4.258, 10.155, 24.324], [7.769, 6.153, 22.74], [2.508, 0.949, 24.695], [7.755, 8.679, 22.938], [2.643, 8.53, 19.193], [2.485, 2.122, 21.09], [5.8, 9.025, 17.596], [6.004, 9.008, 24.752], [4.258, 3.433, 22.932], [6.01, 6.198, 24.695], [4.258, 4.904, 24.323], [9.285, 3.408, 19.094], [7.746, 0.859, 12.964], [9.511, 6.198, 24.699], [2.508, 6.2, 24.697], [2.509, 9.009, 24.75], [7.769, 0.902, 22.74], [0.76, 6.152, 22.74], [9.51, 0.947, 24.697], [7.889, 11.008, 20.618], [4.343, 9.257, 20.227], [7.759, 3.43, 22.937], [0.038, 9.744, 13.995], [9.658, 10.147, 20.345], [7.858, 1.887, 19.21], [0.758, 8.68, 22.939], [0.61, 2.057, 18.958], [2.235, 3.244, 19.342], [2.507, 7.569, 23.224], [6.006, 7.569, 23.226], [0.759, 10.154, 24.325], [9.261, 2.892, 15.369], [0.531, 4.4, 19.725], [6.026, 10.668, 19.629], [4.263, 0.906, 22.739], [9.51, 3.757, 24.747], [7.759, 10.153, 24.325], [6.007, 3.759, 24.748], [0.761, 3.43, 22.935], [0.761, 4.903, 24.324], [7.838, 6.552, 20.582], [2.511, 3.758, 24.749], [5.952, 7.316, 21.145], [4.212, 0.808, 20.562], [6.008, 2.32, 23.224], [9.676, 7.202, 21.061], [5.903, 2.091, 21.089], [7.762, 4.904, 24.324], [4.36, 6.038, 20.628], [2.224, 10.311, 20.042], [7.042, 6.602, 14.059], [9.51, 2.317, 23.223], [4.26, 6.154, 22.738], [2.349, 4.15, 17.452], [1.207, 6.974, 18.767], [1.488, 4.754, 13.092], [5.044, 10.038, 14.879], [4.122, 2.234, 19.047], [7.069, 6.987, 18.754], [0.136, 7.978, 14.258], [6.512, 3.28, 9.709], [1.152, 7.069, 13.2], [7.541, 8.931, 20.147], [5.928, 8.681, 19.281], [7.043, 8.746, 13.646], [7.525, 3.869, 18.003], [5.665, 1.881, 14.267], [0.807, 2.309, 13.365], [6.828, 10.407, 14.157], [9.603, 1.286, 14.104], [2.834, 0.618, 13.835], [7.954, 10.622, 15.443], [6.803, 5.639, 17.158], [4.361, 7.215, 18.964], [4.196, 8.18, 16.081], [4.976, 3.37, 13.746], [0.509, 7.614, 16.008], [3.111, 6.177, 16.332], [9.969, 4.662, 17.356], [8.541, 4.794, 20.256]]}, "notes_on_the_results": {"known_limit": "Where our DFT code holds a lanthanide's 4f shell in the core, it uses pslibrary's PAW files with an added f projector. That projector was set by agreement with VASP, so a repeat in VASP isn't wholly independent. "}, "run_times": ["melt and quench of 2 cells with the learned potential PET-MAD, 64 runs (170 atoms): 2,460 to 6,256 s each on 4 vCPUs (AMD EPYC, Intel Xeon).", "r²SCAN relaxation in our DFT code, 127 runs (170 atoms): 142 to 1,276 s each on 16 vCPUs (AMD EPYC, Intel Xeon).", "HSE06 single point in our DFT code, 4 runs (170 atoms): 620 to 1,234 s each on 16 vCPUs (AMD EPYC, Intel Xeon)."]}